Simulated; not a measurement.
{"material": "amorphous Ag₂₄Se₇₆", "nominal_atomic_percent": {"Ag": 24.0, "Se": 76.0}, "how_its_cells_were_made": "The learned potential PET-MAD-S 1.6 cooled 6 melts of about 100 atoms (starting temperature 700 to 800 K) at 5.7 to 6.4 K/ps, under 1 GPa and with its pressure corrected to DFT's, to 45% of their starting temperature, and then to 300 K in a few ps. VASP, in r²SCAN+rVV10 without spin, then relaxed each glass's atoms and volume at 0 K. The melts were cooled under a load, which was chosen to bring six trial glasses near their measured densities. So fast a quench leaves more disorder than a real glass has, and the composition may really crystallise or unmix.", "cell": "Number 3 of 6. One cell's values scatter about the glass's.", "atoms_in_the_cell": {"Ag": 24, "Se": 76}, "structure": {"method": "A learned potential's quench, last relaxed in r²SCAN+rVV10 by our DFT code.", "cubic_cell_side_angstrom": 13.664, "positions_angstrom": {"Ag": [[0.24, 13.63, 10.29], [5.97, 6.7, 7.77], [10.58, 4.27, 2.25], [4.24, 3.64, 13.0], [10.79, 9.13, 7.39], [7.25, 12.6, 0.11], [0.98, 7.2, 4.2], [8.9, 5.32, 4.48], [9.83, 9.63, 3.16], [8.14, 6.64, 12.15], [3.27, 1.96, 9.24], [13.12, 1.71, 13.39], [6.61, 9.19, 9.36], [13.55, 6.47, 0.59], [7.22, 0.21, 5.35], [4.39, 0.08, 13.27], [6.32, 13.35, 11.13], [2.14, 6.11, 10.22], [8.28, 1.42, 1.48], [9.45, 10.55, 13.57], [12.5, 8.47, 11.11], [8.92, 2.24, 6.53], [0.13, 3.72, 1.62], [6.57, 13.22, 8.21]], "Se": [[11.21, 4.47, 11.93], [5.2, 11.55, 9.69], [5.76, 3.96, 4.61], [2.69, 8.23, 5.83], [5.59, 5.94, 13.1], [3.39, 12.18, 2.77], [11.05, 2.49, 8.85], [2.26, 3.75, 11.37], [0.1, 12.22, 1.79], [3.13, 12.74, 9.28], [7.91, 2.96, 4.19], [8.37, 3.92, 0.85], [11.08, 1.73, 1.58], [13.22, 2.95, 9.63], [12.11, 13.29, 12.13], [7.45, 11.0, 5.37], [8.37, 10.26, 7.51], [0.92, 1.52, 8.3], [12.53, 8.78, 1.54], [10.09, 6.96, 2.85], [5.43, 9.79, 5.37], [9.81, 13.42, 6.23], [11.42, 0.4, 3.48], [11.43, 6.62, 12.81], [1.38, 1.46, 2.12], [0.59, 5.17, 6.83], [9.07, 12.5, 8.3], [6.28, 7.81, 4.35], [13.09, 8.6, 8.56], [10.19, 9.01, 10.04], [10.19, 12.13, 2.31], [2.27, 9.86, 11.03], [6.61, 3.13, 8.03], [9.97, 6.25, 8.54], [5.09, 11.23, 13.22], [1.08, 12.04, 13.2], [6.17, 2.14, 11.84], [11.99, 9.96, 13.28], [8.07, 7.06, 1.3], [7.8, 7.14, 6.02], [7.94, 12.82, 2.62], [13.34, 6.21, 8.76], [1.39, 1.66, 4.45], [4.13, 7.73, 13.18], [5.37, 1.42, 6.94], [10.61, 4.15, 7.24], [1.38, 11.2, 6.26], [7.86, 9.38, 1.57], [4.6, 7.52, 9.81], [3.63, 3.4, 1.89], [7.88, 6.02, 9.45], [0.77, 10.1, 2.38], [0.35, 4.22, 12.71], [4.93, 10.67, 1.87], [1.2, 7.98, 11.98], [1.89, 0.47, 12.44], [4.07, 6.36, 5.95], [1.93, 6.05, 2.07], [12.86, 2.38, 4.99], [2.92, 12.82, 6.91], [8.79, 12.4, 11.64], [12.12, 7.3, 4.8], [5.18, 1.53, 1.68], [8.84, 4.08, 12.19], [12.64, 4.41, 3.81], [12.96, 12.31, 6.7], [4.79, 0.22, 3.63], [8.29, 9.13, 11.43], [10.07, 0.72, 11.74], [3.4, 7.94, 1.75], [5.41, 4.97, 2.56], [2.8, 4.81, 7.43], [2.82, 8.9, 8.94], [12.54, 11.95, 8.92], [5.29, 3.41, 10.02], [11.61, 9.59, 4.99]]}}, "density": {"method": "The volume that VASP's r²SCAN+rVV10 gave after the learned potential's quench.", "known_error": "It was about 4% under the measured density in 32 chalcogenide glasses and films.", "g_per_cm3": 5.59}, "thermal_conductivity": {"method": "Calculated by the harmonic theory of Allen and Feldman, in r²SCAN+rVV10 without spin, by our plane-wave PAW DFT code. That relaxed the cell's atoms again at its volume, to 0.003 eV/Å, and found its force constants by perturbation theory, at 420 eV and Γ. They were interpolated to 4×4×4 wavevectors. The long-ranged forces of the Born charges are left out in this cell, where the filled and empty levels at that k-point, which may be a defect's, lie within 0.5 eV, and the levels there are smeared by 0.05 eV. A mode's diffusivity sums its couplings to the others by the heat flux, and we gave that sum's delta function a Gaussian's standard deviation of 0.34 meV, which is four spacings of the lower half of the modes. The modes have Bose–Einstein statistics, and the structure is frozen at every temperature. Anharmonicity, the long free paths of sound waves, any electrons' heat and a film's interfaces are left out.", "known_error": "It usually reads low, and it failed its check on changes. For about 35 chalcogenide glasses and films at room temperature, it gave a median of about 0.75 of the measured value, and 0.6 to 1.15 for eight in ten. Most bulk selenides read about 0.7, as did Ge₂Sb₂Te₅, the best-measured film, while one laboratory's films and two Te-rich glasses mostly read high. It followed the changes among bulk Ge–Ga–Se glasses, but among like tellurides it did worse than assuming none. Other temperatures are unchecked, and many such glasses soften or crystallise below 600 K.", "at_300_k_w_per_m_k": 0.17, "along_x_y_and_z_at_300_k_w_per_m_k": [0.181, 0.178, 0.152], "by_temperature_w_per_m_k": {"100 K": 0.157, "150 K": 0.165, "200 K": 0.168, "250 K": 0.169, "300 K": 0.17, "400 K": 0.171, "500 K": 0.171, "600 K": 0.172}}, "run_times": ["r²SCAN+rVV10 relaxation, perturbation theory and Allen–Feldman sums in our DFT code (100 atoms): 3,854 s on 16 vCPUs (AMD EPYC)."]}